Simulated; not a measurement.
{"film": "amorphous In–Sn–Zn oxide (In:Sn:Zn = 1:1:1)", "defect": "one added H", "series": "Added H atoms in amorphous In–Sn–Zn oxide (In:Sn:Zn = 1:1:1), from site to site", "method": "Plane-wave PAW DFT in our DFT code, at the one k-point (¼, ¼, ¼) and at the film's own fixed lattice. r²SCAN found the structures, with the middle of a smooth cutoff at 330 eV in the searches and then at 540 eV. HSE06, DD-PBE0 and HISS are single points at those structures, at 510 eV. DD-PBE0 has 1/ε∞ = 0.256 of exact exchange, by the film's calculated ε∞, and HISS is a double range-separated hybrid. An even number of electrons was relaxed without spin, and then tested for a lower magnetic state in r²SCAN, but in the hybrids only at saddles with a narrow gap. \"HSE06, relaxed\" is no single point, but has each structure converged again in HSE06. At each charge DFT relaxed starting structures about the site, and for a full shell that stayed there a learned potential proposed more. The lowest form at the site was taken, which needn't be the lowest in the cell. Where hops were searched, it then settled, step by step, into any lower minimum that it reaches with its electrons kept, either over less than 0.2 eV or, if that minimum is no hop away, by a way no higher than its lowest hop. Values are for the settled form unless they say otherwise. H was searched throughout one sphere, of radius 3.5 Å about an O, so its forms lie at different places. At +1 it's a hydroxyl. At −1 it was searched as H⁻ on metal, and separately as a hydroxyl beside two electrons that metals trap within 4.2 Å of the H, and a level takes the lower of those in each method unless it says otherwise. That second search mostly began by drawing two metals together as the O between them made way, or by making room for a lone pair on any Sn, Sb or Ge. It had no learned potential, hops or settling, so how fast its form arises is unknown, and charge 0 wasn't started from it. A formation energy has the Fermi level at the conduction edge, counts O from ½O₂ and H from ½H₂ at rest, and has Kumagai and Oba's correction for a charge's images. A level (q/q′) is the Fermi level at which those charges tie. Levels are counted from the same method's conduction edge in the perfect cell, with its atoms at rest, so a negative one is in the gap and a positive one in the band. That edge is at Γ, from a 2×2×2 mesh. Electrons that spread over more than a quarter of the atoms are the band's, and give no value. Atoms' shares and charges, lengths and harmonic wavenumbers are r²SCAN's. A free energy adds the ideal gas and three modes for each atom that comes or goes, and no other change in the film's vibrations or edges. To see whether the glass itself had relaxed, each full shell's form was undone, with any missing O put back in the best of up to 25 holes. A form one hop away wasn't, and may include such a gain. It's the end of one of the lowest few hops, and others may end lower. A metal counts as bonded to O and to H within 2.65 and 2.45 Å for In, 2.6 and 2.35 Å for Sn and 2.5 and 2.25 Å for Zn. A bond to O is broken or made if it passes that by 0.15 Å on both sides. Coordinates are in Å from the O, the vacant site, the H or the middle of two H.", "film's_making": "The film is modelled by 6 cubic and periodic cells of 150 atoms, with no surface and no hydrogen of their own. They're fully oxidised (In at +3, Sn at +4, Zn at +2), so no cation dopes them, and they have no carriers. A learned potential cooled each from a melt, at 30 K/ps from 1,900 to 700 K, at no pressure. Its cations began mixed at random, and cells so small can't show whether they would separate. 1 more of this film's cells was dropped for beginning to crystallise. r²SCAN relaxed the cells to zero pressure, though a cube keeps a shear stress, mostly of 1 to 2 GPa, and aged them: it put a vacancy (neutral, and +2) or a proton at each O, or a hydride beside each metal atom, relaxed, undid that and relaxed again, and kept forms that were over 0.04 eV lower with no O–O or metal–metal bond. A wider search can still find lower ones. A sputtered or ALD film isn't made so, and its structure may differ.", "known_errors": "A random sample of defects was repeated, across some tens of amorphous oxides of In or Sn with various other cations. At the same structures, 34 r²SCAN levels differed in VASP by 0.03 eV, and 70 formation energies by 0.05 (root mean squares; 2 and 4% of the gap). From each method's conduction edge, 136 levels lay on average 0.53 eV higher in r²SCAN than in the RPA with G₀W₀'s edge, and 0.38 higher in HSE06 (20 and 14% of G₀W₀'s gap). DD-PBE0's and HISS's differed from the RPA's by 2 and 4% of it (root mean squares), though their gaps are 19 and 23% wider. None of those was a one-electron level, or that of a hydroxyl's own search. At 16 sites in ten oxides with other cations than In, Ga and Zn, about 50% more starts were added to r²SCAN's search for a hydroxyl at −1. Fourteen kept their energy within 0.05 eV. One came out 0.09 eV higher, and one 0.74 lower, which lowers its level by about a third of r²SCAN's gap. The following tests are of the same methods in amorphous In–Ga–Zn oxides. At 34 sites r²SCAN's search was repeated with twice the effort and another seed. Of their 60 forms, 49 kept their energy within 0.05 eV. Seven came out lower, by up to 0.4 eV (about 30% of r²SCAN's gap), and four higher, by up to 0.75. Forms in five compositions were relaxed again in cells eight times as large, in r²SCAN at the lower cutoff and with no new search. Some bare vacancies then gave their electrons to the band, and fell by 0.4 to 1.5 eV (30% of r²SCAN's gap or more), so the small cell can hold forms that a film wouldn't. They were all three neutral ones whose filled level lay within 0.3 eV of the conduction edge, three of 13 from there to 0.7, and seven of nine at +1 within 0.6, but none of 13 deeper forms. With electrons kept at the defect, 39 levels moved by 0.05 eV (root mean square; 4% of that gap), and 81 formation energies by 0.06, but 20 others, in which more than five atoms move over 0.5 Å, by 0.18 (15%). Those tests were made before the hydroxyl was searched at −1. With about twice the starts its energy stayed within 0.05 eV at 17 of 24 sites, fell at six, by up to 0.3 eV (about 25% of r²SCAN's gap), and rose at one, by 0.4. A site then also starts from the whole cell's other minima, which lowered about one in eight, by a median of 0.3 eV and up to 1.2. Others may be missed by as much. In cells eight times as large, 20 forms with two electrons trapped beside one H were relaxed again too. Five of the nine whose filled level lay over r²SCAN's conduction edge or within 0.3 eV of it gave them to the band, but none of 11 deeper ones. With their electrons kept, their levels moved by 0.05 eV (root mean square; 3% of r²SCAN's gap). With the hydroxyl, 13 r²SCAN levels differed in VASP by 0.02 eV (2% of the gap), and 11 lay on average 0.57 eV over the RPA's, HSE06's 0.36 over, DD-PBE0's 0.04 under and HISS's 0.06 over (19, 12, 1 and 2% of G₀W₀'s gap). The correction for images puts its whole charge at the H, which by a model of two point charges lowers its level by about 0.02 eV.", "lab_check": "Nothing that this method gives for defects in this film has been checked against measurements. Against six measured amorphous oxides with Sn or Mg, HSE06's gaps were on average 31% too narrow, and HISS's and DD-PBE0's 12 and 15% off (root mean squares). What follows is of the same method in oxides of In, Ga and Zn alone. We found no measured thermodynamic level or formation energy of this defect in an amorphous film, so those and their trends with composition are unchecked. r²SCAN and HSE06 make H a shallow donor in crystalline ZnO, In₂O₃ and β-Ga₂O₃, as H or muonium is observed to be, while DD-PBE0 and HISS put its (+1/−1) level 0.3 eV under β-Ga₂O₃'s conduction edge. In dense amorphous InGaZnO₄ each method makes the lowest H⁺ stabler than the lowest H⁻ up to the conduction edge, in all eight cells, and in HSE06 no neutral atom was stable at any of 58 sites, as measured carriers and muons imply. A hydroxyl beside two trapped electrons, which was searched after that check, is stabler than the cell's lowest H⁺ at the edge in one of them in DD-PBE0 and HISS, and in none in r²SCAN or HSE06. With no bar set, H⁻'s filled level there (at the 50 or so sites where it stood out from the valence band) was on average 27% shallower in HSE06 than a measured state that grows with H but may be OH's, and 3 to 6% deeper in HISS and DD-PBE0. Five of hydrogen's harmonic wavenumbers in crystalline ZnO and In₂O₃ were 5.3% from measured ones in r²SCAN (root mean square, with the stretches' anharmonicity taken out), which just misses our bar of 5%. HSE06's gap of amorphous InGaZnO₄ is 21% under measured ones, and DD-PBE0's and HISS's are 8 to 9% over.", "cell": {"atoms": "In20 Sn20 Zn20 O90", "side_Å": 12.37, "film's_density_g/cm³": 6.49}, "site": "cell 1, site 87, an O that was chosen at random, apart from its cell's others", "cell's_gap_eV": {"r²SCAN": 0.94, "HSE06": 1.99, "DD-PBE0": 2.75, "HISS": 2.98, "HSE06, relaxed": 2.05}, "calculated_static_permittivity_in_the_correction": 15.0, "charges": [{"charge": "+1", "starting_structures": "57, of which 12 went to another place or bonding", "hydrogen_is": "a hydroxyl", "hydrogen": [{"nearest_O_Å": 1.035, "next_O_Å": 1.49, "between_those_O_Å": 2.52, "nearest_O's_metals": "Sn at 2.15 Å (6 O), In at 2.19 Å (6 O), In at 2.46 Å (6 O)", "Bader_charge_e": 0.62}], "from_the_chosen_site_Å": 2.82, "film's_change": {"furthest_move": "Zn by 0.71 Å", "move_over_0.5_Å": "1 Zn and 1 In", "bonds_broken": "1 In–O and 2 Zn–O", "bonds_made": "1 In–O and 2 Zn–O"}, "atoms_within_3.5_Å_xyz": "H 0.00 0.00 0.00; O -0.62 0.24 0.79; O 1.02 -0.20 -1.07; Sn -2.15 1.26 -0.32; O -0.87 1.42 -1.88; In 0.97 0.60 2.26; O 1.45 -1.62 1.42; In 1.62 1.79 -1.09; In -0.54 -2.09 1.59; Zn 2.42 -1.17 -0.18; Sn 0.00 -0.11 -2.90; O -2.83 -0.79 -0.22; O 1.84 2.08 1.00; O -0.95 -3.10 -0.22; O -0.99 3.16 -0.02; O -0.25 -0.74 3.39", "H's_wavenumbers_cm⁻¹": [2390, 1381, 1167], "formation_energy_eV": {"r²SCAN": -1.1, "HSE06": -0.97, "DD-PBE0": -0.64, "HISS": -0.56, "HSE06, relaxed": -0.93}, "of_which_the_images'_correction_in_r²SCAN_eV": 0.11, "a_lower_form_one_hop_away": {"hop": "the proton moves to another O", "barrier_in_r²SCAN_eV": 0.45, "formation_energy_eV": {"r²SCAN": -1.2, "HSE06": -1.05, "DD-PBE0": -0.73, "HISS": -0.66, "HSE06, relaxed": -0.98}}, "to_add_for_a_free_energy_eV": {"for its H, against 0.05 bar of H₂": {"100 °C": 0.42}}}, {"charge": "0", "searched_without": "any start from the hydroxyl beside trapped electrons, which with one electron may be a form too, and the lowest", "starting_structures": "2, of which 1 trapped their charge elsewhere in the film and 1 gave electrons to the conduction band", "no_form": "r²SCAN found none here, and the hybrids weren't tried."}, {"charge": "−1", "searched_as": "H⁻ on metal", "starting_structures": "45, of which 8 went to another place or bonding and 18 gave electrons to the conduction band", "hydrogen_is": "H on metal", "hydrogen": [{"nearest_O_Å": 2.33, "its_metals": "Sn at 1.78 Å (5 O), In at 2.18 Å (6 O)", "Bader_charge_e": -0.46}], "from_the_chosen_site_Å": 2.75, "film's_change": {"furthest_move": "O by 0.89 Å", "move_over_0.5_Å": "3 O, 1 In, 1 Sn and 1 Zn", "bonds_broken": "2 In–O, 1 Sn–O and 3 Zn–O", "bonds_made": "2 In–O and 2 Zn–O"}, "atoms_within_3.5_Å_xyz": "H 0.00 0.00 0.00; Sn 0.21 0.91 -1.51; In -0.56 -0.12 2.10; O -1.10 -1.87 0.85; O 2.00 1.41 -0.57; O -1.48 -0.19 -2.03; Sn -2.36 -1.06 -0.46; O -2.52 0.64 0.81; O 1.50 -0.05 2.30; Zn 2.66 0.41 0.87; O -0.40 2.72 -0.78; O -0.59 2.01 1.98; O 1.33 0.09 -2.89; Sn -1.88 2.80 0.64", "H's_wavenumbers_cm⁻¹": [1734, 912, 602], "highest_filled_Kohn–Sham_level_with_over_8%_on_H,_where_near_or_over_the_valence_edge_eV": {"r²SCAN": -1.01, "HSE06": -1.82, "DD-PBE0": -2.57, "HISS": -2.73, "HSE06, relaxed": -1.9}, "formation_energy_eV": {"r²SCAN": 1.89, "HSE06": 1.79, "DD-PBE0": 1.45, "HISS": 1.37, "HSE06, relaxed": 1.74}, "of_which_the_images'_correction_in_r²SCAN_eV": 0.06, "a_lower_form_one_hop_away": {"hop": "from H on metal to a hydroxyl", "barrier_in_r²SCAN_eV": 0.36, "formation_energy_eV": {"r²SCAN": 1.69, "HSE06": 1.61, "DD-PBE0": 1.29, "HISS": 1.38}}}, {"charge": "−1", "searched_as": "a hydroxyl beside two trapped electrons", "starting_structures": "141, of which 23 went to another place or bonding, 91 gave electrons to the conduction band and 1 trapped their charge elsewhere in the film", "hydrogen_is": "a hydroxyl", "hydrogen": [{"nearest_O_Å": 0.978, "next_O_Å": 2.13, "between_those_O_Å": 2.73, "nearest_O's_metals": "Sn at 2.12 Å (3 O), In at 2.22 Å (6 O)", "Bader_charge_e": 0.6}], "trapped_electrons": {"of_the_highest_filled_level": "Sn with 3 O has 26% (and gains 1.02 e)"}, "from_the_chosen_site_Å": 1.9, "film's_change": {"furthest_move": "Sn by 2.19 Å", "move_over_0.5_Å": "1 Sn", "bonds_broken": "1 In–O and 3 Sn–O"}, "atoms_within_3.5_Å_xyz": "H 0.00 0.00 0.00; O 0.92 -0.30 0.17; O -0.60 1.88 0.80; O -1.79 -0.78 1.20; Sn 1.52 -0.57 -1.85; In 1.27 1.12 1.83; O -0.22 -1.81 -1.84; O 0.63 1.16 -2.43; O -2.57 0.38 -1.33; In -0.28 -1.84 2.26; O -0.12 0.11 3.06; Sn -1.82 1.02 2.27; Sn -3.21 -1.14 -0.18", "H's_wavenumbers_cm⁻¹": [3549, 1122, 601], "trapped_electrons'_Kohn–Sham_level_eV": {"r²SCAN": -0.42, "HSE06": -1.07, "DD-PBE0": -1.79, "HISS": -1.71, "HSE06, relaxed": -1.14}, "formation_energy_eV": {"r²SCAN": 1.21, "HSE06": 0.93, "DD-PBE0": 0.6, "HISS": 0.64, "HSE06, relaxed": 0.89}, "of_which_the_images'_correction_in_r²SCAN_eV": 0.08, "relaxed_at_+1,_in_r²SCAN_at_the_lower_cutoff": {"over_the_form_given_at_+1_eV": 1.02, "film's_furthest_atom_from_its_first_place_Å": 2.37}}], "level_(+1/−1)_from_the_conduction_edge_eV": {"r²SCAN": 1.16, "HSE06": 0.95, "DD-PBE0": 0.62, "HISS": 0.6, "HSE06, relaxed": 0.91}, "that_level_with_each_form_at_−1_eV": {"searched as H⁻ on metal": {"r²SCAN": 1.5, "HSE06": 1.38, "DD-PBE0": 1.04, "HISS": 0.97, "HSE06, relaxed": 1.33}, "searched as a hydroxyl beside two trapped electrons": {"r²SCAN": 1.16, "HSE06": 0.95, "DD-PBE0": 0.62, "HISS": 0.6, "HSE06, relaxed": 0.91}}, "that_level_with_the_lower_forms_one_hop_away_eV": {"r²SCAN": 1.2, "HSE06": 0.99, "DD-PBE0": 0.66, "HISS": 0.65, "HSE06, relaxed": 0.94}, "stable_charge_at_the_conduction_edge,_before_any_hop": {"r²SCAN": "+1", "HSE06": "+1", "DD-PBE0": "+1", "HISS": "+1", "HSE06, relaxed": "+1"}, "those_methods_agree_on_it": true, "repeats": [{"method": "Exact exchange with RPA correlation in our DFT code, on r²SCAN's orbitals, with a screening cutoff of 200 eV and at the same k-point and structures. The program warns of so coarse a mesh, but in one InGaZnO₄ cell a 2×2×2 one moved a level and two barriers by under 0.01 eV (about 1% of a barrier). The gap and the edge are G₀W₀'s, on r²SCAN, with a 2×2×2 mesh and a screening cutoff of 100 eV, and the images' correction is r²SCAN's.", "cell's_gap_eV": 2.26, "level_(+1/−1)_with_the_first_form_at_−1,_from_the_conduction_edge_eV": 0.94}], "notes": ["In the second form at −1, the film doesn't go back once the defect is undone, but in r²SCAN stays 1.14 eV over where it began."], "note_on_the_runs": "A run of rough relaxations has up to four, with the time of all and the steps of the longest.", "run_times": ["rough r²SCAN relaxations of a search, in our DFT code, 71 runs (150 to 151 atoms): 71 to 2,517 s each on 4 vCPUs (AMD EPYC, Intel Xeon).", "relaxations with a learned potential, and not DFT, 2 runs (151 atoms): 6 to 8 s each on one shared H100.", "r²SCAN relaxation and single point, in our DFT code, 7 runs (150 to 151 atoms): 193 to 512 s each on 8 vCPUs (AMD EPYC, Intel Xeon).", "single points in HSE06, DD-PBE0, HISS, with the search for lower states, in our DFT code, 4 runs (150 to 151 atoms): 37 to 49 s each on one H100.", "HSE06 relaxation and single point, in our DFT code, 4 runs (150 to 151 atoms): 26 to 36 s each on one H100.", "r²SCAN force constants by finite differences, in our DFT code, 3 runs (151 atoms): 335 to 609 s each on 8 vCPUs (Intel Xeon).", "the molecule H₂ in each method, in our DFT code (2 atoms): 73 s on one H200.", "single point with r²SCAN, then GW, in our DFT code (150 atoms): 46 s on one H100.", "single point with r²SCAN, then the RPA, in our DFT code, 2 runs (151 atoms): 73 to 74 s each on one H100.", "single points in r²SCAN, HSE06, DD-PBE0, HISS, with the search for lower states, in our DFT code (150 atoms): 114 s on one H100.", "single points in HSE06, with the search for lower states, in our DFT code (150 atoms): 37 s on one H100."]}